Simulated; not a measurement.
{"material": "amorphous In₅₀Ga₃₅Zn₉Al₆ oxide", "nominal_atomic_percent": {"Al": 2.44, "Ga": 14.26, "In": 20.37, "O": 59.27, "Zn": 3.67}, "how_its_cells_were_made": "The learned potential PET-MAD-S 1.6 cooled 6 melts of about 99 atoms (starting temperature 3100 to 3500 K) at 69 to 220 K/ps, with its pressure corrected to DFT's, to 45% of their starting temperature, and then to 300 K in a few ps. VASP, in r²SCAN+rVV10 without spin, then relaxed each glass's atoms and volume at 0 K. Springs kept the hot anions from pairing. So fast a quench leaves more disorder than a real glass has, and the composition may really crystallise or unmix.", "cell": "Number 5 of 6. One cell's values scatter about the glass's.", "atoms_in_the_cell": {"Al": 2, "Ga": 14, "In": 20, "O": 58, "Zn": 4}, "structure": {"method": "A learned potential's quench, last relaxed in r²SCAN+rVV10 by our DFT code.", "cubic_cell_side_angstrom": 10.819, "positions_angstrom": {"Al": [[6.88, 2.55, 10.11], [3.91, 6.7, 0.4]], "Ga": [[2.03, 5.4, 5.83], [1.35, 0.87, 5.15], [4.19, 1.17, 9.26], [1.69, 8.67, 6.15], [10.64, 5.04, 3.69], [1.42, 7.18, 9.05], [1.94, 2.51, 7.89], [8.07, 3.34, 4.02], [7.13, 8.48, 6.04], [2.86, 5.52, 2.85], [2.6, 8.69, 3.06], [9.82, 8.73, 9.64], [4.35, 7.61, 5.2], [9.7, 5.68, 9.84]], "In": [[9.97, 3.2, 6.88], [6.81, 2.08, 6.77], [4.35, 10.72, 6.36], [1.69, 10.24, 9.14], [6.09, 0.65, 3.21], [4.22, 4.52, 7.83], [7.43, 7.5, 0.38], [9.86, 1.44, 2.44], [9.5, 8.71, 3.25], [4.11, 2.89, 4.67], [4.47, 9.61, 0.67], [7.44, 6.43, 3.96], [2.1, 0.98, 1.65], [7.38, 5.26, 7.91], [4.62, 3.27, 1.01], [9.91, 6.49, 6.37], [0.73, 7.3, 1.13], [0.85, 3.62, 0.1], [9.49, 10.35, 6.78], [4.42, 7.74, 8.32]], "O": [[4.85, 2.3, 2.86], [0.75, 8.52, 2.88], [9.69, 7.36, 0.22], [3.42, 7.09, 3.63], [0.17, 4.68, 5.48], [10.39, 10.42, 8.84], [7.77, 6.65, 6.28], [2.96, 0.26, 10.59], [7.91, 6.13, 9.73], [8.19, 1.44, 10.45], [6.57, 3.84, 0.46], [5.57, 0.76, 7.96], [2.22, 4.3, 7.29], [6.93, 3.29, 8.52], [6.21, 10.28, 1.6], [2.81, 7.82, 1.22], [0.86, 1.05, 3.41], [6.07, 7.84, 4.56], [0.81, 2.05, 6.42], [5.51, 5.97, 8.38], [5.21, 8.78, 6.68], [10.44, 7.54, 8.24], [7.14, 4.62, 3.09], [9.33, 10.32, 1.96], [7.93, 1.67, 3.29], [2.53, 2.97, 1.19], [2.78, 4.46, 4.34], [5.97, 0.72, 5.24], [9.66, 4.28, 0.27], [1.04, 7.03, 5.8], [8.03, 9.26, 10.14], [5.18, 3.44, 6.29], [2.31, 8.54, 7.91], [3.12, 9.14, 5.07], [3.95, 5.26, 1.39], [3.15, 1.14, 5.17], [2.8, 0.67, 7.89], [5.38, 1.67, 10.59], [8.71, 9.16, 5.12], [3.47, 2.92, 9.03], [0.43, 2.68, 8.99], [0.22, 1.57, 0.7], [9.54, 4.97, 7.95], [9.58, 6.51, 4.13], [7.8, 9.36, 7.51], [0.79, 5.72, 10.1], [3.36, 10.25, 2.4], [9.71, 3.57, 3.09], [4.82, 9.52, 9.42], [8.1, 3.64, 5.8], [3.65, 6.38, 6.4], [7.92, 7.64, 2.35], [8.82, 1.43, 7.13], [1.05, 5.53, 2.36], [0.93, 8.63, 10.24], [0.6, 10.12, 5.91], [5.38, 7.61, 0.45], [3.19, 6.62, 9.59]], "Zn": [[9.95, 1.37, 9.74], [6.62, 10.03, 8.83], [7.9, 10.65, 0.72], [8.14, 4.32, 1.39]]}}, "density": {"method": "The volume that VASP's r²SCAN+rVV10 gave after the learned potential's quench.", "known_error": "It was 4% from the measured density (root mean square) in 45 oxide glasses and dense films.", "g_per_cm3": 5.92}, "thermal_conductivity": {"method": "Calculated by the harmonic theory of Allen and Feldman, in r²SCAN+rVV10 without spin, by our plane-wave PAW DFT code. That relaxed the cell's atoms again at its volume, to 0.003 eV/Å, and found its force constants by perturbation theory, at 500 eV and Γ. They were interpolated to 4×4×4 wavevectors, with the long-ranged forces of the Born charges. A mode's diffusivity sums its couplings to the others by the heat flux, and we gave that sum's delta function a Gaussian's standard deviation of 1 meV, which is four spacings of the lower half of the modes. The modes have Bose–Einstein statistics, and the structure is frozen at every temperature. Anharmonicity, the long free paths of sound waves, any electrons' heat and a film's interfaces are left out.", "known_error": "It usually reads low, and it failed its check on films. For about 55 bulk oxide glasses at room temperature, it gave a median 0.8 of the measured value, and 0.65 to 1.1 for eight in ten. About a quarter of those were measured as diffusivities, which we multiplied by our own heat capacities. For 19 oxide and nitride films the median was 0.8 too, but that range was 0.5 to 1.6, and it predicted the changes between one laboratory's films no better than assuming none. In–Zn and In–Ga–Zn oxides read 0.45 to 0.75, and no oxide of Hf or Zr could be checked. Other temperatures are nearly unchecked, and the cold values can be much lower still, as Si₃N₄'s was at 100 K.", "at_300_k_w_per_m_k": 0.744, "along_x_y_and_z_at_300_k_w_per_m_k": [0.822, 0.681, 0.729], "by_temperature_w_per_m_k": {"100 K": 0.439, "150 K": 0.565, "200 K": 0.648, "250 K": 0.705, "300 K": 0.744, "400 K": 0.792, "500 K": 0.818, "600 K": 0.834}}, "dielectric_response": {"method": "Perturbation theory in r²SCAN+rVV10 by our DFT code, on a shifted 2×2×2 mesh, with the ions' part from the harmonic modes at Γ. One soft mode can dominate that part in a cell.", "known_error": "These weren't themselves checked against measurements. In 356 oxide cells both constants were a median 2% above those of a method in VASP, whose static constant erred by about 25% against measured oxides. That one was 1.6 to 1.8 times too high for five of nine films with much La or Zr, and only 0.4 to 0.6 of the four highest measured constants, those of Nb₂O₅, SrTa₂O₆, LaLuO₃ and a bismuth borate.", "electronic_dielectric_constant": 4.0, "static_dielectric_constant": 13.2, "mean_born_charges_e": {"Al": 2.69, "Ga": 2.91, "In": 3.2, "O": -2.05, "Zn": 2.13}}, "notes_on_the_results": {"remarks": ["1 of the 6 melts showed Bragg peaks at first, and ended amorphous only when cooled again, faster."]}, "run_times": ["r²SCAN+rVV10 relaxation, perturbation theory with a field and Allen–Feldman sums in our DFT code (98 atoms): 566 s on 16 vCPUs (AMD EPYC)."]}